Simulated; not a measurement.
{"material": "amorphous B₀.₈Ti₀.₂O₁.₃₇N₀.₁₅ on Si", "family": "amorphous insulators on silicon, germanium and other cubic channels", "design": {"channel": "Si", "host": "B", "guest": "Ti", "share": 0.2, "nitrogen": 0.1}, "what": "one periodic stack of amorphous B₀.₈Ti₀.₂O₁.₃₇N₀.₁₅ and Si(001), with two interfaces", "formula": "Ti11B44N10O89Si88", "method": "A stack is periodic, with two abrupt interfaces on Si(001), and has no native oxide, interlayer, hydrogen or fixed charge. The insulator has just enough extra anions to take the electrons of the faces' cut bonds. The insulator was melted and quenched between the faces by the learned potential PET-MAD, with every mass set to 25 u, under restraints that keep the channel whole, its back bonds free of anions, the anions apart and the film unpolarised. Then r²SCAN relaxed it for up to about eight steps at one k-point, with the channel's inner planes held, and lined up the two sides by the potentials at their atoms. The insulator's edges are medians over 6 cells of the glass alone, which PET-MAD quenched and r²SCAN relaxed. They are from PBE0 with 1/ε∞ of exact exchange, in one snapshot of PET-MAD's zero-point and 300 K vibrations. The channel's edges are HSE06's at r²SCAN's lattice, with the valence edge raised as spin–orbit coupling raises r²SCAN's. The code is our DFT code, but for the channel's lattice and spin–orbit shift and the glass's ε∞, which are VASP's.", "check_against_measurements": {"summary": "This method failed its check, against internal photoemission from one group on 12 channels and photoemission from seven groups on silicon. Between channels, a change in the insulator's conduction edge over the channel's valence edge was 0.68 eV off (root mean square), where 0.5 was allowed and predicting no change gives 0.70. A change of insulator was 0.69 eV off for electrons, against 0.64, and 0.87 for holes, against 0.92. Without silica, both were about twice as far off as predicting no change. Against internal photoemission, the conduction edges of insulators other than silica lay 0.5 eV too low on silicon, on average, and 0.5 eV too high on germanium. Barriers for holes were 0.7 eV too high on average, and Al₂O₃'s and HfO₂'s on silicon 0.9 to 2.3 eV too high. Nine of the alloy channels weren't compared, SiGe among them. The channel's gap, which the barrier for electrons subtracts, is unchecked, as are the density, the permittivity and the bonds.", "properties": {}}, "caveats": ["The potential feels no long-range field, and it sets where the ions near the interface end up, and so the interface's dipole. Melting eight pairs again in r²SCAN moved their mean barriers by up to 0.7 eV, and the standard errors leave that out.", "A stack has a gap if r²SCAN gives it over 0.3 eV at its one k-point. The others are averaged in, and the mean is unsound if they are the majority.", "By our own rule, a cell is partly crystallised if its cations' strongest Bragg peak is over half a perfect crystal's. Glassy ones have 0.15 to 0.4 of it, and some lie between.", "The hybrid's gaps of these glasses can miss those of real films by about 2 eV either way. Silica's is 9.9 eV against a measured 8.9 (Afanas'ev and Stesmans, 2000)."], "this_stack": {"electron_barrier_ev": 1.843, "hole_barrier_ev": 3.823, "r2scan_gap_at_one_k_point_ev": 0.564}, "mean_of_all_stacks": {"electron_barrier_ev": 1.487, "hole_barrier_ev": 4.179, "percent_with_a_gap": 60.0}, "partly_crystallised": false, "strongest_bragg_peak_of_the_cations": 0.151, "mean_atom_of_the_channel_faces": {"bonds_to_insulator_anions": 1.875, "bonds_to_insulator_cations": 0.0, "bonds_along_the_face": 0.0, "share_with_under_four_bonds": 0.125}, "largest_force_left_ev_angstrom": 0.11, "quench_ps": 13.8, "structure_from_learned_potential": {"lattice_angstrom": [[10.88, 0.0, 0.0], [0.0, 10.88, 0.0], [0.0, 0.0, 31.189]], "sites_fractional": [["Si", 0.9969, 0.9909, 0.4385], ["Si", 0.2989, 0.3008, 0.4391], ["Si", 0.9786, 0.4763, 0.4338], ["Si", 0.2774, 0.7658, 0.4337], ["Si", 0.4821, 0.9757, 0.4388], ["Si", 0.7775, 0.2646, 0.4384], ["Si", 0.4936, 0.4858, 0.4249], ["Si", 0.6946, 0.6981, 0.4373], ["Si", 0.1324, 0.374, 0.3935], ["Si", 0.3776, 0.1269, 0.3965], ["Si", 0.127, 0.8734, 0.3934], ["Si", 0.3748, 0.6242, 0.3874], ["Si", 0.6315, 0.3607, 0.3905], ["Si", 0.8798, 0.1219, 0.3934], ["Si", 0.6167, 0.8638, 0.3933], ["Si", 0.8627, 0.6191, 0.3937], ["Si", 0.0036, 0.2484, 0.3497], ["Si", 0.2492, 0.0041, 0.3505], ["Si", 0.9959, 0.7472, 0.351], ["Si", 0.2455, 0.4995, 0.3473], ["Si", 0.4987, 0.2427, 0.3488], ["Si", 0.748, 0.9959, 0.3514], ["Si", 0.5, 0.7498, 0.3461], ["Si", 0.7475, 0.496, 0.3478], ["Si", 0.125, 0.125, 0.3052], ["Si", 0.375, 0.375, 0.3052], ["Si", 0.125, 0.625, 0.3052], ["Si", 0.375, 0.875, 0.3052], ["Si", 0.625, 0.125, 0.3052], ["Si", 0.875, 0.375, 0.3052], ["Si", 0.625, 0.625, 0.3052], ["Si", 0.875, 0.875, 0.3052], ["Si", 0.0, 0.0, 0.2616], ["Si", 0.25, 0.25, 0.2616], ["Si", 0.0, 0.5, 0.2616], ["Si", 0.25, 0.75, 0.2616], ["Si", 0.5, 0.0, 0.2616], ["Si", 0.75, 0.25, 0.2616], ["Si", 0.5, 0.5, 0.2616], ["Si", 0.75, 0.75, 0.2616], ["Si", 0.125, 0.375, 0.218], ["Si", 0.375, 0.125, 0.218], ["Si", 0.125, 0.875, 0.218], ["Si", 0.375, 0.625, 0.218], ["Si", 0.625, 0.375, 0.218], ["Si", 0.875, 0.125, 0.218], ["Si", 0.625, 0.875, 0.218], ["Si", 0.875, 0.625, 0.218], ["Si", 0.0, 0.25, 0.1744], ["Si", 0.25, 0.0, 0.1744], ["Si", 0.0, 0.75, 0.1744], ["Si", 0.25, 0.5, 0.1744], ["Si", 0.5, 0.25, 0.1744], ["Si", 0.75, 0.0, 0.1744], ["Si", 0.5, 0.75, 0.1744], ["Si", 0.75, 0.5, 0.1744], ["Si", 0.125, 0.125, 0.1308], ["Si", 0.375, 0.375, 0.1308], ["Si", 0.125, 0.625, 0.1308], ["Si", 0.375, 0.875, 0.1308], ["Si", 0.625, 0.125, 0.1308], ["Si", 0.875, 0.375, 0.1308], ["Si", 0.625, 0.625, 0.1308], ["Si", 0.875, 0.875, 0.1308], ["Si", 0.0005, 0.995, 0.088], ["Si", 0.2498, 0.2523, 0.0858], ["Si", 0.0003, 0.4952, 0.0856], ["Si", 0.2525, 0.749, 0.087], ["Si", 0.5046, 0.9953, 0.0864], ["Si", 0.75, 0.2547, 0.0884], ["Si", 0.4985, 0.4994, 0.0872], ["Si", 0.7526, 0.7532, 0.0857], ["Si", 0.1257, 0.3745, 0.0387], ["Si", 0.3797, 0.1236, 0.0451], ["Si", 0.1258, 0.8714, 0.0436], ["Si", 0.3771, 0.6243, 0.0426], ["Si", 0.6271, 0.379, 0.044], ["Si", 0.8755, 0.1262, 0.0479], ["Si", 0.6342, 0.8804, 0.039], ["Si", 0.8745, 0.6222, 0.0431], ["Si", 0.0243, 0.21, 0.002], ["Si", 0.2415, 0.0121, 0.0029], ["Si", 0.0198, 0.7255, 0.0012], ["Si", 0.232, 0.5246, 0.9971], ["Si", 0.5156, 0.2387, 0.0028], ["Si", 0.7331, 0.0446, 0.9984], ["Si", 0.5254, 0.7285, 0.0005], ["Si", 0.7292, 0.5211, 0.9989], ["O", 0.1325, 0.6259, 0.6726], ["B", 0.2992, 0.5129, 0.7678], ["O", 0.3215, 0.0673, 0.8139], ["B", 0.5704, 0.1806, 0.8772], ["B", 0.0629, 0.3662, 0.6688], ["O", 0.6551, 0.5398, 0.8061], ["O", 0.0028, 0.0123, 0.8188], ["B", 0.5047, 0.076, 0.6607], ["Ti", 0.7669, 0.7122, 0.6674], ["O", 0.7472, 0.7568, 0.4818], ["O", 0.9517, 0.7387, 0.6058], ["O", 0.0347, 0.2459, 0.7747], ["O", 0.5638, 0.9691, 0.8183], ["O", 0.696, 0.7166, 0.6141], ["O", 0.5478, 0.2851, 0.8527], ["B", 0.9202, 0.0858, 0.9418], ["O", 0.1366, 0.8796, 0.6209], ["B", 0.8522, 0.8209, 0.4914], ["N", 0.341, 0.9356, 0.7492], ["O", 0.3944, 0.514, 0.7395], ["O", 0.2539, 0.6189, 0.7856], ["O", 0.3077, 0.9498, 0.9611], ["B", 0.7415, 0.4691, 0.5452], ["B", 0.013, 0.5909, 0.6809], ["B", 0.385, 0.873, 0.9392], ["B", 0.9298, 0.6614, 0.7506], ["O", 0.4341, 0.3192, 0.9686], ["Ti", 0.1783, 0.2838, 0.7492], ["O", 0.4176, 0.5019, 0.5808], ["N", 0.5677, 0.04, 0.4743], ["B", 0.3949, 0.8388, 0.7744], ["Ti", 0.2414, 0.7853, 0.8603], ["O", 0.1096, 0.1883, 0.5376], ["N", 0.9501, 0.8423, 0.8846], ["O", 0.113, 0.7491, 0.8202], ["O", 0.1609, 0.3956, 0.5473], ["O", 0.6213, 0.8824, 0.5709], ["Ti", 0.8666, 0.3964, 0.6262], ["O", 0.7879, 0.4513, 0.9579], ["B", 0.3281, 0.434, 0.5997], ["O", 0.3496, 0.3115, 0.6066], ["O", 0.097, 0.8884, 0.6962], ["N", 0.5953, 0.5817, 0.4544], ["B", 0.3206, 0.2006, 0.6238], ["O", 0.4617, 0.792, 0.9588], ["B", 0.4664, 0.6091, 0.5658], ["Ti", 0.8336, 0.0454, 0.655], ["O", 0.0404, 0.5515, 0.4735], ["O", 0.4185, 0.1297, 0.6364], ["B", 0.6665, 0.0905, 0.4955], ["O", 0.4934, 0.7097, 0.5898], ["O", 0.0452, 0.6087, 0.7648], ["B", 0.0568, 0.391, 0.8885], ["O", 0.6722, 0.8773, 0.76], ["O", 0.9737, 0.4338, 0.9187], ["B", 0.7544, 0.656, 0.8764], ["O", 0.819, 0.969, 0.593], ["O", 0.4831, 0.7649, 0.7565], ["Ti", 0.9479, 0.6491, 0.5587], ["Ti", 0.4281, 0.9869, 0.8498], ["B", 0.6695, 0.9222, 0.8011], ["N", 0.2094, 0.4895, 0.6131], ["O", 0.6387, 0.6075, 0.8781], ["O", 0.6209, 0.1406, 0.9846], ["O", 0.2516, 0.4022, 0.7801], ["O", 0.9049, 0.0531, 0.7061], ["O", 0.0073, 0.0446, 0.9139], ["B", 0.7688, 0.2478, 0.8693], ["Ti", 0.995, 0.9067, 0.5894], ["O", 0.4974, 0.6159, 0.5228], ["O", 0.1552, 0.4661, 0.881], ["B", 0.6705, 0.2297, 0.652], ["O", 0.2153, 0.6867, 0.4719], ["O", 0.8085, 0.5729, 0.5395], ["B", 0.591, 0.5453, 0.8434], ["O", 0.1267, 0.6283, 0.9858], ["Ti", 0.9387, 0.8783, 0.7126], ["B", 0.3677, 0.381, 0.938], ["B", 0.4674, 0.3743, 0.8652], ["O", 0.9914, 0.4833, 0.5861], ["B", 0.6263, 0.4471, 0.6663], ["B", 0.6055, 0.7714, 0.5914], ["B", 0.3687, 0.9436, 0.7028], ["O", 0.7289, 0.1972, 0.481], ["O", 0.4791, 0.4897, 0.8484], ["O", 0.905, 0.8038, 0.5301], ["B", 0.7195, 0.9617, 0.565], ["O", 0.8799, 0.3716, 0.4511], ["O", 0.6409, 0.4521, 0.5189], ["B", 0.5805, 0.5498, 0.5001], ["O", 0.8255, 0.5916, 0.7647], ["B", 0.0398, 0.9349, 0.895], ["B", 0.9045, 0.771, 0.9187], ["B", 0.1333, 0.6566, 0.7897], ["B", 0.4228, 0.5325, 0.6977], ["O", 0.9972, 0.0703, 0.6246], ["B", 0.1739, 0.2907, 0.5225], ["O", 0.3861, 0.8711, 0.8949], ["O", 0.6416, 0.7334, 0.7054], ["N", 0.9266, 0.6778, 0.7006], ["O", 0.1599, 0.9146, 0.8844], ["O", 0.7705, 0.3884, 0.5771], ["O", 0.8168, 0.6614, 0.8374], ["B", 0.1227, 0.6292, 0.4936], ["O", 0.2478, 0.6543, 0.8964], ["N", 0.8189, 0.8772, 0.6684], ["O", 0.4823, 0.9946, 0.6926], ["O", 0.0655, 0.9788, 0.5432], ["O", 0.2681, 0.1442, 0.7453], ["O", 0.1059, 0.6531, 0.5355], ["O", 0.7719, 0.9184, 0.8251], ["N", 0.2502, 0.2871, 0.4871], ["B", 0.308, 0.0494, 0.7705], ["O", 0.6237, 0.6224, 0.9847], ["O", 0.9227, 0.7945, 0.7668], ["O", 0.3401, 0.5654, 0.6672], ["O", 0.9572, 0.7824, 0.9587], ["B", 0.1753, 0.888, 0.6621], ["O", 0.3746, 0.8702, 0.4508], ["O", 0.0457, 0.2842, 0.8664], ["Ti", 0.9856, 0.1825, 0.8246], ["N", 0.9796, 0.4653, 0.6703], ["O", 0.7224, 0.044, 0.5323], ["O", 0.594, 0.3243, 0.6593], ["N", 0.2815, 0.4784, 0.9468], ["O", 0.0703, 0.0717, 0.4742], ["O", 0.7883, 0.3569, 0.8897], ["O", 0.4807, 0.1011, 0.8886], ["O", 0.6312, 0.1071, 0.6545], ["O", 0.3826, 0.3493, 0.8959], ["Ti", 0.9304, 0.8631, 0.8236], ["B", 0.2221, 0.5614, 0.6517], ["O", 0.0296, 0.2795, 0.6368], ["B", 0.0828, 0.0794, 0.5182], ["O", 0.2998, 0.9043, 0.6698], ["O", 0.9401, 0.2044, 0.9574], ["O", 0.8251, 0.2175, 0.8319], ["O", 0.6904, 0.1619, 0.8873], ["O", 0.7939, 0.2369, 0.6456], ["B", 0.5973, 0.7931, 0.74], ["B", 0.7677, 0.5964, 0.8018], ["O", 0.1382, 0.1159, 0.9899], ["O", 0.7403, 0.4923, 0.6556], ["O", 0.8217, 0.0175, 0.9558], ["O", 0.8069, 0.6919, 0.9136], ["B", 0.8507, 0.4101, 0.923], ["O", 0.2051, 0.1489, 0.627], ["O", 0.8992, 0.8952, 0.4598], ["B", 0.081, 0.1633, 0.6283], ["B", 0.2258, 0.5352, 0.9077], ["B", 0.1157, 0.4566, 0.5822], ["O", 0.1599, 0.3408, 0.6948], ["O", 0.3622, 0.8271, 0.8176], ["O", 0.5418, 0.5187, 0.685]]}, "structure_after_r2scan": {"lattice_angstrom": [[10.88, 0.0, 0.0], [0.0, 10.88, 0.0], [0.0, 0.0, 31.189]], "sites_fractional": [["Si", 0.9985, 0.0006, 0.4398], ["Si", 0.3145, 0.3324, 0.4444], ["Si", 0.9774, 0.478, 0.4349], ["Si", 0.2742, 0.7683, 0.4344], ["Si", 0.4797, 0.9755, 0.442], ["Si", 0.7734, 0.2704, 0.4368], ["Si", 0.4934, 0.4893, 0.4266], ["Si", 0.6935, 0.702, 0.4387], ["Si", 0.1337, 0.3752, 0.3939], ["Si", 0.3733, 0.134, 0.3973], ["Si", 0.1259, 0.8786, 0.3949], ["Si", 0.3734, 0.6271, 0.3887], ["Si", 0.6297, 0.3667, 0.3901], ["Si", 0.8789, 0.1257, 0.3942], ["Si", 0.6158, 0.8673, 0.393], ["Si", 0.863, 0.6227, 0.3935], ["Si", 0.0047, 0.2494, 0.3501], ["Si", 0.251, 0.0056, 0.3512], ["Si", 0.9978, 0.7503, 0.3513], ["Si", 0.2468, 0.5008, 0.3476], ["Si", 0.4987, 0.2445, 0.3489], ["Si", 0.7491, 0.9981, 0.3513], ["Si", 0.4992, 0.7497, 0.3467], ["Si", 0.7482, 0.498, 0.3478], ["Si", 0.125, 0.125, 0.3052], ["Si", 0.375, 0.375, 0.3052], ["Si", 0.125, 0.625, 0.3052], ["Si", 0.375, 0.875, 0.3052], ["Si", 0.625, 0.125, 0.3052], ["Si", 0.875, 0.375, 0.3052], ["Si", 0.625, 0.625, 0.3052], ["Si", 0.875, 0.875, 0.3052], ["Si", 0.0, 0.0, 0.2616], ["Si", 0.25, 0.25, 0.2616], ["Si", 0.0, 0.5, 0.2616], ["Si", 0.25, 0.75, 0.2616], ["Si", 0.5, 0.0, 0.2616], ["Si", 0.75, 0.25, 0.2616], ["Si", 0.5, 0.5, 0.2616], ["Si", 0.75, 0.75, 0.2616], ["Si", 0.125, 0.375, 0.218], ["Si", 0.375, 0.125, 0.218], ["Si", 0.125, 0.875, 0.218], ["Si", 0.375, 0.625, 0.218], ["Si", 0.625, 0.375, 0.218], ["Si", 0.875, 0.125, 0.218], ["Si", 0.625, 0.875, 0.218], ["Si", 0.875, 0.625, 0.218], ["Si", 0.0, 0.25, 0.1744], ["Si", 0.25, 0.0, 0.1744], ["Si", 0.0, 0.75, 0.1744], ["Si", 0.25, 0.5, 0.1744], ["Si", 0.5, 0.25, 0.1744], ["Si", 0.75, 0.0, 0.1744], ["Si", 0.5, 0.75, 0.1744], ["Si", 0.75, 0.5, 0.1744], ["Si", 0.125, 0.125, 0.1308], ["Si", 0.375, 0.375, 0.1308], ["Si", 0.125, 0.625, 0.1308], ["Si", 0.375, 0.875, 0.1308], ["Si", 0.625, 0.125, 0.1308], ["Si", 0.875, 0.375, 0.1308], ["Si", 0.625, 0.625, 0.1308], ["Si", 0.875, 0.875, 0.1308], ["Si", 0.0002, 0.9952, 0.0883], ["Si", 0.2492, 0.2526, 0.0864], ["Si", 0.9994, 0.4964, 0.086], ["Si", 0.2514, 0.75, 0.0873], ["Si", 0.504, 0.9967, 0.0867], ["Si", 0.7496, 0.2549, 0.0887], ["Si", 0.4978, 0.5003, 0.0876], ["Si", 0.7519, 0.7538, 0.0859], ["Si", 0.1252, 0.3758, 0.0394], ["Si", 0.3796, 0.1258, 0.0456], ["Si", 0.1251, 0.8724, 0.0435], ["Si", 0.3765, 0.6264, 0.0432], ["Si", 0.626, 0.3794, 0.0446], ["Si", 0.8755, 0.1268, 0.0486], ["Si", 0.6336, 0.8822, 0.0395], ["Si", 0.8738, 0.6232, 0.0431], ["Si", 0.024, 0.2117, 0.0032], ["Si", 0.2414, 0.0147, 0.004], ["Si", 0.0199, 0.7258, 0.0015], ["Si", 0.2321, 0.5263, 0.9986], ["Si", 0.5153, 0.2403, 0.0031], ["Si", 0.7324, 0.0465, 0.9994], ["Si", 0.523, 0.7322, 0.0015], ["Si", 0.725, 0.5237, 0.0003], ["O", 0.121, 0.6641, 0.6693], ["B", 0.3089, 0.5245, 0.763], ["O", 0.3084, 0.0735, 0.8164], ["B", 0.5693, 0.1959, 0.8754], ["B", 0.0623, 0.3937, 0.6737], ["O", 0.6469, 0.565, 0.8047], ["O", 0.0006, 0.0251, 0.8234], ["B", 0.5013, 0.1043, 0.6678], ["Ti", 0.7694, 0.7434, 0.667], ["O", 0.7467, 0.7666, 0.4818], ["O", 0.9438, 0.7666, 0.6086], ["O", 0.0459, 0.2628, 0.7798], ["O", 0.555, 0.9914, 0.8159], ["O", 0.6946, 0.7432, 0.6142], ["O", 0.5447, 0.2978, 0.8497], ["B", 0.9188, 0.088, 0.9433], ["O", 0.1302, 0.9077, 0.6228], ["B", 0.8466, 0.8369, 0.4932], ["N", 0.3363, 0.9455, 0.7511], ["O", 0.4016, 0.5181, 0.7335], ["O", 0.2571, 0.6328, 0.7757], ["O", 0.3089, 0.9562, 0.9617], ["B", 0.7384, 0.4857, 0.5494], ["B", 0.0086, 0.6207, 0.682], ["B", 0.3865, 0.8797, 0.94], ["B", 0.9269, 0.684, 0.7511], ["O", 0.4387, 0.3178, 0.9668], ["Ti", 0.1866, 0.2993, 0.7524], ["O", 0.4139, 0.5316, 0.5836], ["N", 0.5609, 0.0379, 0.4789], ["B", 0.3935, 0.8489, 0.7754], ["Ti", 0.2431, 0.7876, 0.8615], ["O", 0.1162, 0.2058, 0.5374], ["N", 0.9458, 0.8487, 0.8856], ["O", 0.1251, 0.7478, 0.8207], ["O", 0.1478, 0.4127, 0.5519], ["O", 0.6177, 0.915, 0.5748], ["Ti", 0.8665, 0.4212, 0.6302], ["O", 0.7767, 0.4542, 0.9579], ["B", 0.3256, 0.4628, 0.6024], ["O", 0.3496, 0.3412, 0.6108], ["O", 0.0936, 0.9157, 0.6982], ["N", 0.594, 0.5871, 0.457], ["B", 0.3187, 0.2325, 0.6294], ["O", 0.4608, 0.7956, 0.9592], ["B", 0.4663, 0.6362, 0.5679], ["Ti", 0.8343, 0.0769, 0.6596], ["O", 0.0372, 0.5512, 0.4751], ["O", 0.4135, 0.167, 0.6472], ["B", 0.6603, 0.1001, 0.4961], ["O", 0.4908, 0.7394, 0.5907], ["O", 0.043, 0.627, 0.7629], ["B", 0.0544, 0.3969, 0.8932], ["O", 0.6731, 0.8947, 0.7612], ["O", 0.9705, 0.4385, 0.9233], ["B", 0.7437, 0.6717, 0.8772], ["O", 0.8162, 0.0023, 0.5958], ["O", 0.485, 0.7804, 0.7565], ["Ti", 0.9378, 0.6743, 0.5614], ["Ti", 0.4236, 0.9985, 0.8507], ["B", 0.6634, 0.9447, 0.8014], ["N", 0.2072, 0.5176, 0.6154], ["O", 0.6308, 0.6174, 0.8783], ["O", 0.6207, 0.142, 0.9852], ["O", 0.2694, 0.4163, 0.7813], ["O", 0.9051, 0.08, 0.7109], ["O", 0.0097, 0.0452, 0.9171], ["B", 0.7686, 0.266, 0.8682], ["Ti", 0.9864, 0.9347, 0.5919], ["O", 0.5014, 0.6372, 0.5252], ["O", 0.1502, 0.4735, 0.8847], ["B", 0.6685, 0.2589, 0.6598], ["O", 0.2113, 0.6874, 0.4722], ["O", 0.8019, 0.5915, 0.5431], ["B", 0.5832, 0.5616, 0.8422], ["O", 0.127, 0.6293, 0.9858], ["Ti", 0.9373, 0.9057, 0.7155], ["B", 0.3709, 0.3852, 0.938], ["B", 0.4651, 0.3866, 0.8631], ["O", 0.9874, 0.5126, 0.5906], ["B", 0.6248, 0.479, 0.6669], ["B", 0.6025, 0.8008, 0.593], ["B", 0.3649, 0.9597, 0.7049], ["O", 0.713, 0.2072, 0.4783], ["O", 0.4736, 0.502, 0.8458], ["O", 0.8884, 0.8277, 0.5339], ["B", 0.7181, 0.9896, 0.5673], ["O", 0.877, 0.3752, 0.4514], ["O", 0.6375, 0.467, 0.5236], ["B", 0.5806, 0.5646, 0.5036], ["O", 0.8229, 0.6156, 0.766], ["B", 0.039, 0.9366, 0.8971], ["B", 0.9003, 0.7762, 0.9193], ["B", 0.1384, 0.6677, 0.7862], ["B", 0.42, 0.5642, 0.6933], ["O", 0.9953, 0.0994, 0.6287], ["B", 0.1745, 0.3144, 0.5253], ["O", 0.3899, 0.8823, 0.8956], ["O", 0.6445, 0.7557, 0.7054], ["N", 0.9205, 0.7052, 0.702], ["O", 0.1584, 0.9116, 0.8869], ["O", 0.771, 0.4065, 0.5814], ["O", 0.8028, 0.6891, 0.8378], ["B", 0.1145, 0.6367, 0.4938], ["O", 0.2573, 0.6557, 0.8968], ["N", 0.8174, 0.909, 0.671], ["O", 0.4794, 0.0118, 0.6958], ["O", 0.0563, 0.0015, 0.5448], ["O", 0.2701, 0.156, 0.7471], ["O", 0.0897, 0.6738, 0.5342], ["O", 0.7633, 0.9461, 0.8272], ["N", 0.2574, 0.3265, 0.4917], ["B", 0.3022, 0.058, 0.7725], ["O", 0.6205, 0.6252, 0.9859], ["O", 0.9242, 0.8161, 0.7695], ["O", 0.3286, 0.6157, 0.67], ["O", 0.9584, 0.782, 0.9584], ["B", 0.1711, 0.9132, 0.6635], ["O", 0.372, 0.8718, 0.4525], ["O", 0.0446, 0.2874, 0.8723], ["Ti", 0.9878, 0.1953, 0.8278], ["N", 0.98, 0.4924, 0.6752], ["O", 0.7247, 0.0643, 0.5326], ["O", 0.5943, 0.3546, 0.6676], ["N", 0.2844, 0.4803, 0.9485], ["O", 0.0723, 0.086, 0.4746], ["O", 0.7902, 0.3764, 0.8874], ["O", 0.4805, 0.1157, 0.8873], ["O", 0.6275, 0.1372, 0.6626], ["O", 0.3847, 0.3614, 0.8951], ["Ti", 0.9167, 0.8815, 0.826], ["B", 0.2157, 0.5996, 0.6514], ["O", 0.0285, 0.3078, 0.6411], ["B", 0.0829, 0.098, 0.5186], ["O", 0.296, 0.9261, 0.6712], ["O", 0.9382, 0.2066, 0.9589], ["O", 0.8271, 0.233, 0.8313], ["O", 0.6891, 0.1822, 0.8867], ["O", 0.7918, 0.2649, 0.6522], ["B", 0.5982, 0.8121, 0.7402], ["B", 0.7591, 0.6226, 0.8017], ["O", 0.1383, 0.1186, 0.9908], ["O", 0.7414, 0.5188, 0.6575], ["O", 0.8185, 0.0202, 0.9561], ["O", 0.7983, 0.702, 0.9147], ["B", 0.8461, 0.4199, 0.9239], ["O", 0.2036, 0.1786, 0.63], ["O", 0.9, 0.9075, 0.4621], ["B", 0.0798, 0.1916, 0.6321], ["B", 0.229, 0.539, 0.9097], ["B", 0.1105, 0.4814, 0.5858], ["O", 0.158, 0.3639, 0.6998], ["O", 0.3651, 0.8328, 0.8187], ["O", 0.5334, 0.5583, 0.6749]]}, "definitions": "The barrier for holes is the channel's valence edge less the insulator's, and that for electrons is the insulator's conduction edge less the channel's. By our own rule, the glass's valence edge passes over one filled level for every 20 anions, which in oxides usually puts it 0.2 to 0.7 eV under the highest, and with nitrogen can put it further. Its conduction edge passes over up to as many empty levels that are spread over fewer than ten atoms.", "run_times": ["r²SCAN and HSE06 on the channel's crystal in our DFT code (8 atoms): 26 s on 16 vCPUs (Intel Xeon).", "melt, quench and vibrations of the glass with PET-MAD, 6 runs (126 atoms): 2,942 to 3,735 s each on 4 vCPUs (AMD EPYC).", "r²SCAN relaxation of the glass in our DFT code, 6 runs (126 atoms): 288 to 784 s each on 16 vCPUs (AMD EPYC, Intel Xeon).", "levels of the glass in our DFT code, once with HSE06 and twice with dielectric-dependent PBE0, 6 runs (126 atoms): 261 to 479 s each on 16 vCPUs (AMD EPYC, Intel Xeon).", "melt and quench of the insulator on the channel with PET-MAD, 10 runs (242 atoms): 743 to 1,336 s each on 16 vCPUs (AMD EPYC, Intel Xeon).", "r²SCAN relaxation of the stack in our DFT code, 10 runs (242 atoms): 150 to 382 s each on 16 vCPUs (AMD EPYC, Intel Xeon)."]}